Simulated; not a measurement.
{"what": "the O 1s and Si 2p XPS lines at a defect", "defect": "a dangling bond on Si, backed by two Ge and one O", "passivant": "OH", "place": "0.4 Å into the Si₀.₇₅Ge₀.₂₅ from interface 4, the lower (001) face of Si₀.₇₅Ge₀.₂₅ under SiO₂", "stack": "HfO₂/SiO₂ on Si₀.₇₅Ge₀.₂₅(001)", "series": ["XPS lines: one dangling bond's passivants (at H114, a dangling bond on Si, backed by two Ge and one O) in a stack of HfO₂/SiO₂ on Si₀.₇₅Ge₀.₂₅(001), by the passivant", "XPS lines: OH on the dangling bonds in a stack of HfO₂/SiO₂ on Si₀.₇₅Ge₀.₂₅(001)"], "model": "The clean cell has 289 atoms and is 10.9 × 10.9 Å in the plane. It repeats 16 Å of Si₀.₇₅Ge₀.₂₅, 6 Å of amorphous SiO₂, 10 Å of amorphous HfO₂ and 6 Å of amorphous SiO₂, with no vacuum. The cell is a periodic stack of 16 Å of Si₀.₇₅Ge₀.₂₅(001), at Si's r²SCAN lattice in the plane, and 10 Å of amorphous HfO₂, of about 9.5 g/cm³, with 6 Å of amorphous SiO₂ between them on each side. The alloy is ordered, and its outermost plane on each face is all Si. The channel's two faces have 24 Si–O and 4 Si–H bonds, and 2 Si–Si between their own atoms. The film has just enough oxygen to close every shell. The learned potentials NEP89 and PET-MAD melted the film and cooled it over about 160 ps, with restraints that kept the faces' chosen bonds, the layers and a small dipole, and kept it from crystallising. It was chosen from several such quenches for a clean gap and a weak field in the channel, in r²SCAN, as HfO₂/SiO₂ on Si(001), whose elements were then changed. r²SCAN made and undid 12 defects in it, to let it settle, and relaxed its atoms and its period. A real interface has many local structures, and this is only one model.", "method": "XPS binding energies by ΔSCF in VASP 6.6.1, with plane waves to 420 eV and PAW potentials, in the screened hybrid HSE06, the meta-GGA r²SCAN and the GGA PBEsol, each self-consistent. A binding energy is the total energy with one core electron taken from one atom, less the ground state's, with the atoms held. The valence electrons relax about the hole. The hole is spherical and has no spin, and the other core electrons are frozen, so there are no multiplets, spin–orbit splittings, satellites or widths. The structures were relaxed beforehand in our DFT code's HSE06. The runs have the one k-point (¼, ¼, ¼). The electron leaves the cell, and the hole's periodic images are removed by this study's own solution of Komsa and Pasquarello's model, with the layers' calculated optical permittivities. That leaves a lone hole at its nearest interface, with the thick layer on each side going on for ever, and with any layer of under 8.5 Å between them as it is. No layer has free carriers. The defect has the lowest form that a search found near its site, from starts that were built by rule or proposed by learned potentials. It's named as it was built, and its bonds show what it became. Only a few of the added and near atoms have a hole. Most near ones were picked for a bond to an added atom or for the largest change of their potential in our DFT code, so they aren't typical. Each charge has the spin that a search for lower electronic states found in our DFT code, and keeps it with the hole. Of the charges that stayed at the defect, those given are up to three that HSE06 has lowest as the Fermi level crosses the gap of Si₀.₇₅Ge₀.₂₅, with the one at its top, and the neutral one of a bare O vacancy. None under −4 was tried, and those over +4 only for some impurities and added protons. The defect's own images are removed by that model too, with static permittivities, and its cell is lined up with the clean stack at the far atoms. The PAW files are Ge_d_GW, H, Hf_sv_GW, O and Si_GW. VASP's warning from BRMIX comes once, as a charged cell's run starts from neutral atoms' densities, and is harmless there. Where mixing didn't settle, a run went on by direct minimisation, and any error from FEXCP is that first try's.", "known_errors": "Against measurements, this study's HSE06 values (r²SCAN's at metals) were off on average by 0.32 eV (28.4%) in 55 shifts of atoms at interfaces or defects (with the right sign in 50 of the 51 of 0.3 eV or more), 0.33 eV (12.1%) in 16 shifts between layers (with the right sign in 16 of the 16 of 0.3 eV or more) and 0.42 eV (42% of a typical shift of 1 eV) in 38 lines counted from another element's or from a metal's Fermi level. Our marks are 25% with nine right signs in ten for each of the first two groups, and 0.5 eV for the third. By those, the first misses. Without GeO₂'s values, whose miss led us to change Ge's PAW file, the first group was 0.29 eV (26.6%) off, and the first misses. 49 more measured values have no calculated one. A measured peak's assignment to a bonding is itself often inferred, and some were measured on another shell, as Ga's and Ge's 3d. Of the shifts in the first two groups, O's 12 were 0.50 eV (32.1%) off; Si's 36 were 0.20 eV (10.8%) off. As a test of the frozen core, HSE06's shifts between gas molecules were set against all-electron ΔSCF in PySCF: O 1s was, on average over 15 shifts, 0.02 eV (1%) off; Si 2p was, on average over 5 shifts, 0.26 eV (12%) too large. In r²SCAN, a cell of twice the area moved six shifts in three clean stacks by up to 0.04 eV (4% of a shift of 1 eV), and a 4 × 4 mesh of k-points by up to 0.01. A shift between two layers includes this model's interface dipole. Its error can only be judged from the band offsets, which have the functional's own error too. In our DFT code's HSE06 its barrier for holes from amorphous HfO₂ into amorphous SiO₂, as a mean over its interfaces, is 0.54 eV (53%) under the median of 2 laboratories' measurements. Over this study's defects the size checks average 0.02, 0.03 and 0.07 eV at charges 0, ±1 and ±2 (about 9, 3 and 6% of the initial-state changes), though far-reaching forms have none. At ±3 and ±4, where few have one, the correction for the defect's images averages 0.4 eV (25%). No higher charge has one, so those are the least sure. ", "notes": ["A hole and its periodic images can pull an empty level under the filled ones, and the lowest state then has electrons in that level, which sudden photoemission need not put there. Where that happened or was likely, or the run didn't settle, the value is instead that of the state which direct minimisation reaches from the ground state's orbitals, with no empty bands, of which VASP warns. That is so in r²SCAN and PBEsol for O212 in the clean stack, O247 in the clean stack and O142 in the clean stack."], "conventions": "A shift is positive where the binding energy is higher, and counts from a layer's mean line in the clean stack: O 1s from that of the amorphous SiO₂ between interfaces 1 and 2 and Si 2p from that of the Si₀.₇₅Ge₀.₂₅. A mean line is that of the layer's regular inner atoms, with their mean initial state and the mean screening of up to three of them. A shift's initial-state part is that of the core's Kohn–Sham level in the ground state, and its final-state part is the rest, which comes from how the hole is screened. Each binding energy is calculated as a difference from the same line in a gas, and put on an absolute scale by the measured O 1s at 539.9 eV in H₂O (as given in Huang, J. Chem. Theory Comput., 20, 7990, 2024) and Si 2p at 107.3 eV in SiH₄ (as given in Ozaki, arXiv:1607.05544, 2016). A shift uses no measured value. The valence edge of Si₀.₇₅Ge₀.₂₅ is its bulk's, at the layer's middle in the clean stack, in each functional's own bands, and a crystal's includes spin–orbit coupling. Its distance from this cell's last filled level is our DFT code's, with r²SCAN's for PBEsol. A measurement from the Fermi level is higher by that level's height over the edge. An IAO charge is an atom's charge in our DFT code's intrinsic atomic orbitals, in HSE06, without the hole. Atoms keep their numbers in the clean stack. A depth counts from the plane that divides two layers, which an interface's own atoms can lie on either side of. Interface 1 is the upper (001) face of Si₀.₇₅Ge₀.₂₅ under SiO₂. Interface 2 is the first interface of SiO₂ with HfO₂. Interface 3 is the second interface of SiO₂ with HfO₂. Interface 4 is the lower (001) face of Si₀.₇₅Ge₀.₂₅ under SiO₂. Added atoms follow the last. A change is an atom's binding energy with the defect, less its own in the clean stack. Places in Å count from the defect's centre, with z across the layers.", "mean_lines_of_the_clean_stack": [{"line": "Si 2p", "layer": "Si₀.₇₅Ge₀.₂₅", "inner_atoms": 48, "of_which_a_hole_counts_in_the_mean": 1, "shift_eV": "the zero", "Si 2p binding energy from the valence edge of Si₀.₇₅Ge₀.₂₅, eV": {"HSE06": 99.41, "r²SCAN": 99.54, "PBEsol": 99.83}, "standard_deviation_of_their_initial_state_shifts_in_PBEsol_eV": 0.08, "slope_of_the_layer's_initial_state_shifts_along_z_in_PBEsol_eV_per_nm": 0.04, "part of the line that is screening by the other layers, in the continuum model, eV": 0.02}, {"line": "Si 2p", "layer": "amorphous SiO₂ between interfaces 1 and 2", "inner_atoms": 9, "of_which_a_hole_counts_in_the_mean": 3, "shift_eV": {"HSE06": 3.74, "r²SCAN": 3.82, "PBEsol": 3.44}, "Si 2p binding energy from the valence edge of Si₀.₇₅Ge₀.₂₅, eV": {"HSE06": 103.14, "r²SCAN": 103.36, "PBEsol": 103.27}, "standard_deviation_of_their_initial_state_shifts_in_PBEsol_eV": 0.21, "slope_of_the_layer's_initial_state_shifts_along_z_in_PBEsol_eV_per_nm": -0.34, "part of the line that is screening by the other layers, in the continuum model, eV": -0.55}, {"line": "O 1s", "layer": "amorphous SiO₂ between interfaces 1 and 2", "inner_atoms": 14, "of_which_a_hole_counts_in_the_mean": 3, "shift_eV": "the zero", "O 1s binding energy from the valence edge of Si₀.₇₅Ge₀.₂₅, eV": {"HSE06": 532.23, "r²SCAN": 532.53, "PBEsol": 532.67}, "standard_deviation_of_their_initial_state_shifts_in_PBEsol_eV": 0.16, "slope_of_the_layer's_initial_state_shifts_along_z_in_PBEsol_eV_per_nm": -0.34, "part of the line that is screening by the other layers, in the continuum model, eV": -0.55}, {"line": "O 1s", "layer": "amorphous HfO₂", "inner_atoms": 27, "of_which_a_hole_counts_in_the_mean": 3, "shift_eV": {"HSE06": -1.34, "r²SCAN": -1.39, "PBEsol": -1.31}, "O 1s binding energy from the valence edge of Si₀.₇₅Ge₀.₂₅, eV": {"HSE06": 530.89, "r²SCAN": 531.14, "PBEsol": 531.36}, "standard_deviation_of_their_initial_state_shifts_in_PBEsol_eV": 0.23, "slope_of_the_layer's_initial_state_shifts_along_z_in_PBEsol_eV_per_nm": 0.02, "part of the line that is screening by the other layers, in the continuum model, eV": 0.01}, {"line": "Si 2p", "layer": "amorphous SiO₂ between interfaces 3 and 4", "inner_atoms": 8, "of_which_a_hole_counts_in_the_mean": 3, "shift_eV": {"HSE06": 3.93, "r²SCAN": 4.02, "PBEsol": 3.61}, "Si 2p binding energy from the valence edge of Si₀.₇₅Ge₀.₂₅, eV": {"HSE06": 103.34, "r²SCAN": 103.55, "PBEsol": 103.44}, "standard_deviation_of_their_initial_state_shifts_in_PBEsol_eV": 0.53, "slope_of_the_layer's_initial_state_shifts_along_z_in_PBEsol_eV_per_nm": -0.11, "part of the line that is screening by the other layers, in the continuum model, eV": -0.56}, {"line": "O 1s", "layer": "amorphous SiO₂ between interfaces 3 and 4", "inner_atoms": 16, "of_which_a_hole_counts_in_the_mean": 3, "shift_eV": {"HSE06": 0.05, "r²SCAN": 0.04, "PBEsol": 0.03}, "O 1s binding energy from the valence edge of Si₀.₇₅Ge₀.₂₅, eV": {"HSE06": 532.28, "r²SCAN": 532.57, "PBEsol": 532.7}, "standard_deviation_of_their_initial_state_shifts_in_PBEsol_eV": 0.33, "slope_of_the_layer's_initial_state_shifts_along_z_in_PBEsol_eV_per_nm": -0.11, "part of the line that is screening by the other layers, in the continuum model, eV": -0.55}], "the_same_atoms_in_the_clean_stack": [{"atom": "Si4", "place": "0.4 Å into the Si₀.₇₅Ge₀.₂₅ from interface 4", "bonds_angstrom": {"H114": 1.486, "O110": 1.632, "Ge10": 2.356, "Ge15": 2.364}, "iao_charge": 0.73, "Si 2p shift, eV": {"HSE06": 1.06, "r²SCAN": 1.12, "PBEsol": 0.95}, "parts_of_PBEsol's_shift_eV": {"initial_state": 0.4, "final_state": 0.55}}, {"atom": "O115", "place": "0.8 Å into the amorphous SiO₂ from interface 4", "bonds_angstrom": {"Si185": 1.605, "Si5": 1.643}, "bond_angles_degrees": [140], "iao_charge": -0.9, "O 1s shift, eV": {"HSE06": -0.73, "r²SCAN": -0.74, "PBEsol": -0.71}, "parts_of_PBEsol's_shift_eV": {"initial_state": -0.1, "final_state": -0.61}}], "with_the_defect": [{"charge": "0", "net_spin_moment_mu_B": 0, "Fermi levels at which our DFT code's HSE06 has it lowest of the charges that stayed at the defect, in eV over the valence edge of Si₀.₇₅Ge₀.₂₅ where that layer comes nearest, in a gap of 0.91 eV": [0.0, 0.91], "place": "0.4 Å into the amorphous SiO₂ from interface 4", "new_bonds_angstrom": {"Si4–O290": 1.63, "O290–H291": 0.96}, "atoms_with_a_hole": [{"atom": "O290", "which": "added", "place": "0.9 Å into the amorphous SiO₂ from interface 4", "bonds_angstrom": {"H291": 0.964, "Si4": 1.632}, "bond_angles_degrees": [117], "iao_charge": -0.83, "O 1s shift, eV": {"HSE06": -0.42, "r²SCAN": -0.42, "PBEsol": -0.49}, "parts_of_PBEsol's_shift_eV": {"initial_state": -0.13, "final_state": -0.36}}, {"atom": "Si4", "which": "bonded to the added O", "place": "0.4 Å into the Si₀.₇₅Ge₀.₂₅ from interface 4", "bonds_angstrom": {"O110": 1.621, "O290": 1.632, "Ge10": 2.361, "Ge15": 2.364}, "iao_charge": 1.14, "Si 2p shift, eV": {"HSE06": 1.55, "r²SCAN": 1.61, "PBEsol": 1.4}, "parts_of_PBEsol's_shift_eV": {"initial_state": 0.7, "final_state": 0.7}, "change_eV": {"HSE06": 0.49, "r²SCAN": 0.49, "PBEsol": 0.45}, "parts_of_PBEsol's_change_eV": {"initial_state": 0.3, "final_state": 0.15}}, {"atom": "O115", "which": "3.0 Å from the defect's centre", "place": "0.8 Å into the amorphous SiO₂ from interface 4", "bonds_angstrom": {"Si185": 1.619, "Si5": 1.661}, "bond_angles_degrees": [137], "iao_charge": -0.9, "O 1s shift, eV": {"HSE06": -0.5, "r²SCAN": -0.51, "PBEsol": -0.48}, "parts_of_PBEsol's_shift_eV": {"initial_state": 0.2, "final_state": -0.68}, "change_eV": {"HSE06": 0.23, "r²SCAN": 0.23, "PBEsol": 0.23}, "parts_of_PBEsol's_change_eV": {"initial_state": 0.3, "final_state": -0.07}}], "near_atoms_angstrom": {"O290": [-0.01, -0.01, -0.49], "H291": [0.74, 0.59, -0.38], "Si4": [-0.73, -0.58, 0.86], "O110": [-1.85, -1.65, 0.39], "Ge15": [0.77, -1.8, 2.23], "O115": [2.19, 2.06, -0.37], "Ge10": [-1.98, 0.98, 2.12], "O152": [0.34, 2.9, -1.96], "Si185": [1.94, 2.57, -1.89], "Si7": [2.39, -2.98, 0.99], "Si5": [2.68, 2.72, 1.07], "O199": [2.41, 1.39, -2.89], "O108": [3.5, -1.82, 0.73], "O155": [-2.47, -1.96, -2.62], "Si3": [-2.8, -2.89, 0.87], "Ge23": [2.21, -0.35, 3.55], "Si18": [-0.52, 2.3, 3.52], "Si13": [0.86, 3.7, 2.2], "Si14": [3.7, 0.97, 2.21], "Si19": [-3.29, -0.44, 3.55], "Si20": [-0.48, -3.17, 3.7]}, "PBEsol's initial-state changes of the near atoms' lines, with no hole, eV": {"Si4 2p": 0.3, "O110 1s": 0.04, "Ge15 2p": -0.05, "O115 1s": 0.3, "Ge10 2p": -0.04, "O152 1s": 0.02, "Si185 2p": 0.1, "Si7 2p": 0.0, "Si5 2p": 0.11, "O199 1s": 0.05, "O108 1s": 0.01, "O155 1s": -0.03, "Si3 2p": 0.04, "Ge23 2p": 0.0, "Si18 2p": 0.0, "Si13 2p": 0.02, "Si14 2p": 0.03, "Si19 2p": 0.0, "Si20 2p": -0.01}}], "agreement_of_the_functionals_on_the_changes": {"margin": 0.1, "all methods": {"on_each_atom's_sign": {"agree": 2, "disagree": 0}, "on_each_pair's_order": {"agree": 1, "disagree": 0}}, "r²SCAN against HSE06": {"on_each_atom's_sign": {"agree": 2, "disagree": 0}, "on_each_pair's_order": {"agree": 1, "disagree": 0}, "mean_difference": 0.0, "mean_absolute_difference_as_percent_of_the_mean_size": 0.0, "mean_absolute_difference_in_changes_between_atoms_as_percent_of_their_mean_size": 0.0}, "PBEsol against HSE06": {"on_each_atom's_sign": {"agree": 2, "disagree": 0}, "on_each_pair's_order": {"agree": 1, "disagree": 0}, "mean_difference": -0.02, "mean_absolute_difference_as_percent_of_the_mean_size": 5.6, "mean_absolute_difference_in_changes_between_atoms_as_percent_of_their_mean_size": 15.4}}, "median minutes for one hole on 32 CPUs, with each functional starting from the last one's orbitals": {"PBEsol": 14.1, "r²SCAN": 11.5, "HSE06": 70.8}, "run_times": ["single points of the ground state in VASP, in PBEsol, then r²SCAN, then HSE06, 2 runs (289 to 290 atoms): 5,301 to 8,632 s each on 32 vCPUs (AMD EPYC).", "single points with a core hole in VASP, in PBEsol, then r²SCAN, then HSE06, 21 runs (289 to 290 atoms): 3,686 to 10,759 s each on 32 vCPUs (AMD EPYC, Intel Xeon).", "single points with a core hole and no empty bands in VASP, from PBEsol's ground state, in PBEsol, then r²SCAN, 3 runs (289 atoms): 1,570 to 3,064 s each on 32 vCPUs (AMD EPYC, Intel Xeon)."]}